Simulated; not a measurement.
{"formula": "LaRh2SnGe", "space_group": "P4/nmm", "property": "Mössbauer parameters", "of": {"nucleus": "119Sn"}, "method": {"name": "r²SCAN", "program": "dft", "known_error": "In our tests its isomer shifts missed 27 measured ones by 0.12 mm/s on average, and its splittings were typically a quarter off, and too large for tin(II)."}, "notes": ["The parameters are for atoms at rest. Velocities are for the γ ray of 23.87 keV. The splitting has the sign of eQVzz, for the excited level's tabulated quadrupole moment Q of −132 mb (Stone, IAEA, INDC(NDS)-0833, 2021).", "The isomer shift is against CaSnO₃ or SnO₂, from the density at the nucleus by a straight line that is fitted to the measured shifts of 27 sites. How well it ranks similar crystals hasn't been tested.", "Spin–orbit coupling is left out, which can move the gradients at and beside Sn. In our tests it moved some heavy elements' by next to nothing, and Bi's in Bi₂Se₃ by over half."], "structure": {"origin_choice": 2, "cell": {"a": 4.346, "c": 10.586}, "sites": [["La", "2c", 0.25, 0.25, 0.2391], ["Rh", "2a", 0.75, 0.25, 0], ["Rh", "2c", 0.25, 0.25, 0.6502], ["Sn", "2b", 0.75, 0.25, 0.5], ["Ge", "2c", 0.25, 0.25, 0.8804]], "relaxed_in": "r²SCAN", "starting_structure": "a guess, made by putting other elements into another crystal's structure, and relaxing or resizing it with learned potentials"}, "values": {"sites": {"Sn": {"isomer_shift_mm_per_s": 1.66, "quadrupole_splitting_mm_per_s": 1.01, "Vzz_1e21_V_per_m2": -12.2, "asymmetry": 0, "Vzz_axis": "along c"}}}, "ground_state": {"method": "r²SCAN", "program": "dft", "energy_above_hull_meV_per_atom": 0, "magnetic_order": "none"}, "notes_on_the_results": {"notes": ["By Löwdin's projections, Sn's valence shell holds 1.31 s and 2.73 p electrons, of which the p orbital along the axis of Vzz holds 1.02 electrons, and the two across it 0.85 each on average. These counts move charge from anions to cations, so they compare only between sites with like neighbours, and to about 0.03 electron. In our tests an imbalance of under 0.2 electron followed the gradient poorly. In a few test crystals an s electron was worth about +3.6 mm/s of shift, and a p electron −0.4."]}, "run_times": {"this_property": ["r²SCAN single point with electric field gradients, 2 runs (10 atoms): 14 s (968 k-points) and 20 s (1,960 k-points) on 16 vCPUs (AMD EPYC).", "r²SCAN single point (10 atoms, 432 k-points): 32 s on 4 vCPUs (AMD EPYC).", "Together these used 11 vCPU-minutes."]}}